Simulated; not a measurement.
{"material": "amorphous Si₅₄Al₃₁Zr₈Ca₇ oxynitride with 48% N", "family": "silicate glasses and oxynitrides", "design": {"base": "Si", "second": "Al", "second_percent": 31, "third": "Ca", "third_percent": 7, "fourth": "Zr", "fourth_percent": 8, "nitrogen": 48}, "nominal_atomic_percent": {"Al": 12.75, "Ca": 2.88, "N": 28.26, "O": 30.61, "Si": 22.21, "Zr": 3.29}, "method": "One cell of this glass, which learned potentials quenched from the melt and DFT then relaxed. One cell's values scatter about the glass's. Springs kept the hot anions from pairing. So fast a quench leaves more disorder than a real glass has, and the composition may really crystallise or unmix. VASP then calculated the cells in r²SCAN+rVV10 at one k-point, without spin. A cell counts as relaxed if no force is over 0.15 eV/Å. A learned potential proposes how the ions follow a strain or a field, and directions in which it slides are pinned. That can leave one cell's modulus a fifth too high. The moduli are Voigt's averages, an upper bound. Neighbours are counted within 1.32 times the cation's usual distance to its three nearest anions, and their means are over the cations. The mean bond length averages each kind of bond's median. The formation energy is from the elements' crystals and molecules, whose runs had their own cutoff and k-meshes, with no correction. The electrons' responses are plain r²SCAN's. The spectrum is of independent electrons on a finer mesh, with the empty bands raised by HSE06's shift. Tauc's line is fitted where α is 30,000 to 200,000 per cm, and no gap is given where it ends well below the cells' lowest transitions. The index is at 633 nm, from ε∞ in a finite field, with that spectrum's dispersion.", "check_against_measurements": {"summary": "Against measurements on dense films and bulk glasses of oxides and oxynitrides, this method's mean error, and its root-mean-square error in a change, were: density 1% low and 5% (45 cases); Young's modulus 18% low and 21% (29 cases); index 1% high and 3% (34 cases); dielectric constant κ 3% low and 37% (76 cases); Tauc gap 13% low and 23% (31 cases, and 1 with no value). Over amorphous materials of all sorts, they were 1% high and 2% for 50 bond lengths, and 1% high and 13% for 53 coordination numbers. No formation energy or thermal conductivity was compared.", "properties": {"density": {"bar": "met", "least_change_taken_as_resolved": "12%"}, "Young's modulus": {"bar": "missed, with an error in a change of 21% (23% among films), against a bar of 11% and 64% for predicting no change", "least_change_taken_as_resolved": "26%"}, "refractive index": {"bar": "missed, with an error in a change of 4.1% among films, against a bar of 3.5% and 19% for predicting no change", "least_change_taken_as_resolved": "7%"}, "dielectric constant κ": {"bar": "missed, with an error in a change of 37% (45% among films), against a bar of 15% and 90% for predicting no change", "least_change_taken_as_resolved": "45%"}, "Tauc gap": {"bar": "missed, with an error in a change of 23%, against a bar of 9% and 39% for predicting no change", "least_change_taken_as_resolved": "26%"}, "mean bond length": {"bar": "missed, with an error in a change of 2.7% among films, against a bar of 2% and 22% for predicting no change", "least_change_taken_as_resolved": "4%"}, "mean coordination number": {"bar": "missed, with an error in a change of 13% (15% among films), against a bar of 10% and 69% for predicting no change", "least_change_taken_as_resolved": "17%"}}}, "atoms_in_the_cell": {"Al": 13, "Ca": 3, "N": 29, "O": 31, "Si": 22, "Zr": 4}, "density_g_per_cm3": 3.186, "youngs_modulus_gpa": 150.383, "mean_coordination": 4.429, "mean_bond_length_angstrom": 1.882, "formation_energy_ev_per_atom": -2.133, "static_dielectric_constant": 9.44, "refractive_index": 1.908, "tauc_gap_ev": 3.639, "bulk_modulus_gpa": 116.771, "shear_modulus_gpa": 58.498, "electronic_dielectric_constant": 3.527, "hse06_gap_between_levels_at_gamma_ev": 3.522, "failures": [], "structure_from_the_learned_potential": {"cubic_cell_side_angstrom": 10.732, "positions_angstrom": {"Al": [[3.708, 6.806, 6.299], [9.992, 4.023, 3.838], [3.161, 4.676, 5.266], [7.544, 9.347, 8.815], [4.384, 4.045, 1.796], [7.731, 6.728, 3.074], [8.271, 4.316, 8.954], [0.101, 3.108, 9.997], [1.501, 4.694, 1.543], [5.897, 4.752, 4.814], [9.289, 5.349, 0.942], [2.101, 2.668, 7.401], [3.975, 9.761, 2.233]], "Ca": [[4.818, 8.712, 9.524], [4.574, 5.149, 8.657], [0.235, 6.168, 6.55]], "N": [[7.848, 6.506, 1.128], [5.082, 6.772, 0.023], [3.044, 1.056, 7.085], [8.019, 2.635, 8.286], [10.291, 0.842, 1.795], [4.672, 5.198, 6.176], [8.448, 7.754, 9.354], [0.497, 7.665, 8.545], [1.518, 3.44, 0.268], [2.468, 9.624, 8.79], [4.656, 8.06, 5.148], [2.14, 9.265, 5.961], [9.1, 9.922, 7.992], [3.807, 7.947, 2.306], [8.558, 5.717, 7.355], [9.489, 4.276, 10.282], [8.146, 10.275, 2.56], [6.847, 9.842, 10.43], [6.174, 4.446, 1.232], [1.964, 3.354, 5.678], [3.973, 10.269, 0.464], [7.074, 9.61, 5.092], [4.283, 2.574, 0.55], [3.148, 5.367, 1.459], [6.86, 5.491, 9.304], [6.493, 8.07, 2.996], [9.896, 9.352, 10.646], [6.526, 8.131, 7.594], [10.638, 10.365, 4.448]], "O": [[0.458, 2.859, 8.205], [7.545, 5.772, 4.692], [0.153, 6.004, 1.677], [3.122, 3.467, 8.731], [7.571, 2.077, 1.702], [9.237, 7.667, 2.909], [5.587, 10.551, 2.52], [2.417, 1.327, 9.707], [8.406, 1.226, 6.227], [6.366, 3.453, 3.638], [9.516, 3.973, 5.532], [1.647, 1.451, 3.576], [10.301, 1.264, 10.008], [7.044, 3.774, 6.061], [3.453, 10.256, 3.847], [2.287, 6.204, 5.5], [5.77, 1.719, 6.68], [8.728, 4.327, 2.5], [5.16, 0.491, 8.903], [0.912, 3.806, 3.11], [1.049, 7.999, 3.594], [9.518, 1.97, 3.687], [2.605, 7.583, 10.507], [3.464, 3.636, 3.589], [4.767, 10.023, 6.476], [1.445, 10.334, 0.594], [5.143, 5.818, 3.55], [10.296, 8.285, 5.795], [10.408, 5.781, 4.2], [3.279, 7.158, 8.018], [0.525, 0.334, 7.133]], "Si": [[1.999, 10.444, 7.291], [3.63, 9.516, 5.217], [8.708, 1.096, 2.372], [7.279, 2.307, 6.821], [0.142, 0.906, 3.406], [6.787, 9.716, 3.343], [10.644, 0.05, 0.372], [4.961, 7.404, 3.405], [7.178, 3.612, 2.263], [0.757, 8.974, 4.896], [3.643, 6.878, 0.931], [9.926, 8.592, 9.069], [2.614, 10.569, 10.249], [2.079, 7.912, 8.972], [2.911, 2.788, 10.29], [8.275, 4.899, 5.934], [7.566, 6.742, 8.316], [10.657, 6.922, 3.109], [2.031, 2.94, 4.048], [6.458, 5.84, 0.267], [4.661, 0.802, 7.416], [5.995, 8.806, 6.109]], "Zr": [[5.564, 0.773, 0.345], [9.705, 1.357, 8.019], [9.043, 9.962, 5.801], [8.153, 8.684, 0.836]]}}, "structure_relaxed_by_dft": {"cubic_cell_side_angstrom": 10.708, "positions_angstrom": {"Al": [[3.7, 6.781, 6.295], [9.977, 3.998, 3.834], [3.15, 4.657, 5.26], [7.527, 9.331, 8.796], [4.371, 4.026, 1.766], [7.709, 6.713, 3.074], [8.248, 4.308, 8.919], [0.089, 3.108, 9.969], [1.497, 4.686, 1.53], [5.882, 4.73, 4.802], [9.268, 5.345, 0.931], [2.071, 2.651, 7.363], [3.968, 9.757, 2.223]], "Ca": [[4.799, 8.688, 9.497], [4.567, 5.128, 8.661], [0.238, 6.131, 6.547]], "N": [[7.826, 6.498, 1.132], [5.074, 6.767, 0.024], [3.029, 1.049, 7.048], [7.975, 2.618, 8.276], [10.263, 0.85, 1.795], [4.662, 5.179, 6.162], [8.418, 7.743, 9.352], [0.482, 7.615, 8.544], [1.512, 3.43, 0.258], [2.445, 9.598, 8.774], [4.648, 8.03, 5.143], [2.131, 9.225, 5.962], [9.09, 9.884, 7.971], [3.795, 7.935, 2.309], [8.54, 5.707, 7.349], [9.464, 4.28, 10.243], [8.145, 10.261, 2.592], [6.831, 9.835, 10.411], [6.163, 4.434, 1.236], [1.949, 3.338, 5.644], [3.979, 10.249, 0.452], [7.038, 9.604, 5.096], [4.286, 2.584, 0.498], [3.142, 5.36, 1.452], [6.84, 5.479, 9.291], [6.483, 8.073, 2.989], [9.872, 9.336, 10.634], [6.511, 8.105, 7.586], [10.63, 10.341, 4.443]], "O": [[0.436, 2.849, 8.177], [7.537, 5.77, 4.687], [0.152, 5.992, 1.669], [3.097, 3.462, 8.676], [7.551, 2.072, 1.69], [9.218, 7.655, 2.912], [5.58, 10.554, 2.499], [2.404, 1.319, 9.669], [8.381, 1.222, 6.193], [6.374, 3.422, 3.65], [9.512, 3.965, 5.533], [1.667, 1.44, 3.534], [10.268, 1.261, 9.99], [7.036, 3.772, 6.047], [3.468, 10.231, 3.853], [2.278, 6.185, 5.497], [5.748, 1.713, 6.64], [8.713, 4.319, 2.491], [5.16, 0.514, 8.882], [0.914, 3.796, 3.083], [1.056, 7.981, 3.577], [9.515, 1.988, 3.687], [2.604, 7.586, 10.492], [3.48, 3.62, 3.567], [4.75, 9.991, 6.492], [1.449, 10.319, 0.61], [5.182, 5.81, 3.532], [10.266, 8.251, 5.779], [10.396, 5.76, 4.195], [3.277, 7.139, 8.009], [0.513, 0.338, 7.102]], "Si": [[1.986, 10.419, 7.275], [3.618, 9.484, 5.22], [8.689, 1.106, 2.386], [7.256, 2.301, 6.798], [0.156, 0.895, 3.395], [6.765, 9.718, 3.348], [10.622, 0.054, 0.38], [4.958, 7.392, 3.394], [7.164, 3.604, 2.266], [0.759, 8.945, 4.886], [3.635, 6.87, 0.935], [9.902, 8.567, 9.064], [2.61, 10.545, 10.231], [2.065, 7.889, 8.959], [2.894, 2.786, 10.241], [8.269, 4.895, 5.924], [7.543, 6.729, 8.31], [10.637, 6.903, 3.103], [2.038, 2.929, 4.017], [6.444, 5.826, 0.274], [4.641, 0.805, 7.392], [5.98, 8.781, 6.108]], "Zr": [[5.565, 0.79, 0.321], [9.668, 1.333, 8.012], [9.02, 9.943, 5.777], [8.127, 8.665, 0.857]]}}, "run_times": ["melt and quench on the learned potential PET-MAD-S 1.6 (with VASP's single points, to correct its pressure), 6 runs (97 to 102 atoms): 3,071 to 6,749 s each on 4 vCPUs (AMD EPYC, Intel Xeon).", "r²SCAN+rVV10 relaxation in VASP, 6 runs (97 to 102 atoms): 285 to 573 s each on 16 vCPUs (AMD EPYC).", "r²SCAN response to a field in VASP, 4 runs (97 to 102 atoms): 928 to 1,617 s each on 16 vCPUs (AMD EPYC).", "r²SCAN+rVV10 force constants in VASP, 4 runs (97 to 102 atoms): 465 to 506 s each on 16 vCPUs (AMD EPYC).", "r²SCAN+rVV10 elastic constants in VASP, 6 runs (97 to 102 atoms): 695 to 1,427 s each on 16 vCPUs (AMD EPYC).", "HSE06 levels in VASP, 4 runs (97 to 102 atoms): 126 to 212 s each on 16 vCPUs (AMD EPYC, Intel Xeon).", "r²SCAN optical spectrum in VASP, 4 runs (97 to 102 atoms): 449 to 605 s each on 16 vCPUs (AMD EPYC)."]}